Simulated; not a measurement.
{"formula": "Rh2Ir3Pt2", "space_group": "Cmmm", "property": "orbital make-up of the electronic states", "method": {"name": "r²SCAN, with Löwdin's projections of the states", "program": "our DFT code", "known_error": "In our tests on 61 crystals, our DFT code and VASP agreed within 0.05 eV on a centre and 1 point on a share nine times in ten, but another choice of orbitals often changes a share by 10 to 60% of itself, and typically moves a centre by 0.1 eV, or by 0.3 for an early metal's d and 0.7 for a metal's p."}, "notes": ["Our DFT code projects the states on free atoms' orbitals, made orthogonal by Löwdin's method, and our own script averages over energy, so counts and shares are approximate.", "A shell's centre is the mean energy of the middle 80% of its filled states, over all its element's atoms, and its marks are the means around their 10% and 90% points. Its count includes its share of the bonds, so a formally empty shell has one too.", "Energies are from the Fermi level, and states are counted down to −12 eV. A shell may have gaps between its marks, so its centre is a mean and needn't be a level. Weight in a distant band can pull a mark far out, and the centre too.", "Densities of states are of both spins, and are converged to about 5%, except beside narrow peaks and in dips. Those at the Fermi level are averaged over about 0.1 eV, so beside a steep edge they take in its tail.", "The rest of the states lies in shells that aren't named, such as most elements' outer s, or in no orbital, as between the atoms. Most metals' empty p shells aren't projected on, so their neighbours' counts and shares take in part of that weight.", "These states are calculated without spin–orbit coupling, which would split Ir 5d and Pt 5d."], "structure": {"cell": {"a": 3.867, "b": 19.635, "c": 2.707}, "sites": [["Rh", "4i", 0, 0.1354, 0], ["Ir", "2a", 0, 0, 0], ["Ir", "4j", 0, 0.432, 0.5], ["Pt", "4j", 0, 0.2948, 0.5]], "relaxed_in": "r²SCAN", "starting_structure": "a calculated one from the Alexandria database"}, "values": {"filled_shells": {"Rh 4d": {"electrons_per_atom": 8.2, "centre_eV": -3.11, "lower_mark_eV": -6.0, "upper_mark_eV": -0.7}, "Ir 5d": {"electrons_per_atom": 7.8, "centre_eV": -3.98, "lower_mark_eV": -6.8, "upper_mark_eV": -0.9}, "Pt 5d": {"electrons_per_atom": 8.9, "centre_eV": -3.6, "lower_mark_eV": -5.9, "upper_mark_eV": -1.0}}, "states_at_the_fermi_level_per_eV_per_atom": 1.14, "mean_states_per_eV_per_atom_in_ranges_from_the_fermi_level": {"−1.5 to 0 eV": 1.07, "−0.3 to 0 eV": 0.96, "0 to 0.3 eV": 1.32, "0 to 1.5 eV": 0.96}, "shares_at_the_fermi_level_percent": {"Ir 5d": 37, "Rh 4d": 37, "Pt 5d": 20, "the rest": 5}, "states_at_the_fermi_level_per_eV_per_atom_of_its_element": {"Rh 4d": 1.47, "Ir 5d": 0.99, "Pt 5d": 0.82}}, "ground_state": {"method": "r²SCAN", "program": "our DFT code", "energy_above_hull_meV_per_atom": 70, "magnetic_order": "none"}, "notes_on_the_results": {"notes": ["Within 1.5 eV of the Fermi level the density of states, per eV and atom and averaged over about 0.1 eV, is highest (1.33) at +0.15 eV. Within 1.5 eV of the Fermi level it is lowest (0.28) at the upper end of that range."]}, "run_times": {"this_property": ["Our DFT code, r²SCAN single point with density of states (7 atoms, 1,053 k-points, 6,936-point k-mesh for the density of states): 36 s on 16 vCPUs (AMD EPYC)."]}}